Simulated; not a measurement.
{"formula": "Rb2AgCrS4", "space_group": "Fddd", "property": "refractive index and optical absorption", "method": {"name": "r²SCAN+rVV10 by independent particles, moved to HSE06's gap, without excitons, local fields, phonons or spin–orbit coupling", "program": "dft", "known_error": "We have no test on magnets, and in our tests on 54 other crystals with direct gaps over 1.2 eV, it missed the refractive index measured below the gap by 3% on average."}, "notes": ["HSE06 can open a false gap in a magnetic chalcogenide, pnictide or intermetallic compound of V, Cr, Fe, Co or Ni that is really a metal, or make a real gap far too wide: in one of our tests three times the measured one.", "The onsets share the error of HSE06's gap. In our tests on 44 magnetic insulators of 3d metals, HSE06 missed the measured gap, mostly an edge of absorption, by 0.7 eV on average, and was usually too wide.", "The remaining notes are on the crystal's structure and ground state.", "r²SCAN+rVV10 can choose the wrong magnetic order, or give one to a crystal that really has none."], "caution": "Some of these results are doubtful; see the notes after them.", "values": {"refractive_index_at_long_wavelengths": 2.31, "electronic_permittivity": 5.36, "refractive_index_at_589_nm": 2.44, "refractive_index_at_589_nm_by_polarisation": {"along a": 2.73, "along b": 2.36, "along c": 2.24}, "birefringence_at_long_wavelengths": 0.4, "birefringence_at_589_nm": 0.485, "abbe_number": null, "onset_of_direct_absorption_at_1_per_μm_eV": 1.4, "onset_above_band_gap_eV": 0.11, "onset_of_direct_absorption_at_10_per_μm_eV": 2.35, "direct_absorption_at_589_nm_per_μm": 4.2, "efficiency_of_an_ideal_solar_cell_0.5_μm_thick_by_direct_absorption_percent": 29.1}, "structure": {"origin_choice": 2, "cell": {"a": 5.888, "b": 13.019, "c": 22.726}, "sites": [["Rb", "16g", 0.125, 0.125, 0.4441], ["Ag", "8a", 0.125, 0.125, 0.125], ["Cr", "8b", 0.125, 0.125, 0.625], ["S", "32h", 0.077, 0.2772, 0.9301]], "relaxed_in": "r²SCAN+rVV10", "starting_structure": "a calculated one, made by putting other elements into a structure from the Materials Project or the Crystallography Open Database and relaxing it with the learned potential PET-OMat"}, "ground_state": {"method": "r²SCAN+rVV10", "program": "dft", "energy_above_hull_meV_per_atom": 70, "magnetic_order": "antiferromagnetic", "kind_of_order_is_decided_in_this_method": false}, "notes_on_the_results": {"notes": ["Every transition is moved up by 1.13 eV, which makes the least direct gap 1.40 eV, as in HSE06. The band gap in HSE06 is 1.29 eV, and without phonons nothing is absorbed between the two.", "The transition across r²SCAN+rVV10's least direct gap is forbidden or nearly so: its Kane energy 2|p|²/m is under 0.01 eV. The first transition at that point whose mean Kane energy is 1 eV or more lies 2.24 eV higher.", "Some polarisation reaches 1 per μm at 1.40 eV, and each has done so by 1.96 eV. But they don't all reach it at once until 2.19 eV. By axis, it is first reached at 1.40 eV along a, 1.96 eV along b and 1.41 eV along c.", "Up to 8 eV, the mean ε₂, smoothed by 0.1 eV, has 5 peaks, of which the lowest in energy and the most prominent are 2.1 at 1.5 eV, 2.8 at 2.4 eV, 4.5 at 3.7 eV and 6.2 at 5.5 eV.", "Light of 589 nm lies above the direct gap, so the index there is the real part of a complex one, which we haven't tested and which can change fast with the wavelength. The mean index doesn't rise from 656 nm to 486, where it is 2.40 and 2.28, so it has no Abbe number.", "The mean indices, the absorption, its onsets and the efficiency are from n and k averaged over the three principal polarisations, whose permittivities are the eigenvalues of the complex tensor. The electronic permittivity is the mean of those eigenvalues in the static limit, and so needn't be the mean index squared. At 589 nm the three polarisations have indices of 2.24, 2.36 and 2.73, and coefficients 4πk/λ of 9.8, 2.3 and 0.63 per μm. Where the polarisations differ much, a real film or powder can be far from their mean, depending on its grains' size and orientation.", "Sunlight (AM1.5G) offers 36.2 mA/cm² above the band gap of 1.29 eV, of which a film 500 nm thick on a mirror, with no reflection at its front, absorbs 32.0 by direct transitions. With only the radiative loss of a perfect absorber with that gap, a film's efficiency would be 29.1%. That is as uncertain as the absorption near the edge.", "The shift exceeds the gap that it corrects, so the strength of the absorption near the edge is uncertain. Where that absorption is strong, the index is uncertain too, even at long wavelengths. In a magnet one shift for all transitions is crude, and those within an ion's own shell, which colour many such crystals, are missing.", "The order of its spins splits polarisations that the given structure makes alike, so the spread of the onsets is unsure, and the birefringence may owe something to that order.", "The remaining notes are on the crystal's structure and ground state.", "The magnetic order is undecided, since the lowest states are too close to rank with confidence.", "Calculated moments can open a gap as narrow as this crystal's in one that is really a metal, as r²SCAN's do in TaSe₂, though a real gap may also be wider."]}, "run_times": {"this_property": ["HSE06 single point with band energies (32 atoms, 10 k-points, bands at 6 k-points, spin-polarised): 76 s on 32 vCPUs (Intel Xeon).", "r²SCAN+rVV10 single point with independent-particle optics (32 atoms, 120 k-points, 60-point k-mesh for the optics, 325 bands, k·p interpolation between the k-points, spin-polarised): 6.3 min on 16 vCPUs (Intel Xeon).", "r²SCAN+rVV10 single point with independent-particle optics (32 atoms, 120 k-points, 1 k-point for the optics, 61 empty bands, spin-polarised): 3.3 min on 16 vCPUs (Intel Xeon).", "Together these used 3.3 vCPU-hours."]}}